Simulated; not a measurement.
{"material": "amorphous Si₇₇Ge₁₈Al₅ oxide", "family": "silicate glasses and oxynitrides", "design": {"base": "Si", "second": "Al", "second_percent": 5, "third": "Ge", "third_percent": 18, "fourth": null, "fourth_percent": 0, "nitrogen": 0}, "nominal_atomic_percent": {"Al": 1.68, "Ge": 6.05, "O": 66.39, "Si": 25.88}, "method": "The learned potential PET-MAD-S 1.6 cooled 6 melts of about 101 atoms (starting temperature 4200 to 4400 K) at 92 to 98 K/ps, with its pressure corrected to DFT's, to 45% of their starting temperature, and then to 300 K in a few ps. r²SCAN+rVV10 then relaxed each glass's atoms and volume at 0 K. Springs kept the hot anions from pairing. So fast a quench leaves more disorder than a real glass has, and the composition may really crystallise or unmix. VASP then calculated the cells in r²SCAN+rVV10 at one k-point, without spin. A cell counts as relaxed if no force is over 0.15 eV/Å. A learned potential proposes how the ions follow a strain or a field, and directions in which it slides are pinned. That can leave one cell's modulus a fifth too high. The moduli are Voigt's averages, an upper bound. Neighbours are counted within 1.32 times the cation's usual distance to its three nearest anions, and their means are over the cations. The mean bond length averages each kind of bond's median. The formation energy is from the elements' crystals and molecules, whose runs had their own cutoff and k-meshes, with no correction. The electrons' responses are plain r²SCAN's. The spectrum is of independent electrons on a finer mesh, with the empty bands raised by HSE06's shift. Tauc's line is fitted where α is 30,000 to 100,000 per cm, and no gap is given where it ends well below the cells' lowest transitions. The index is at 633 nm, from ε∞ in a finite field, with that spectrum's dispersion.", "check_against_measurements": {"summary": "Against measurements on dense films and bulk glasses of oxides and oxynitrides, this method's mean error, and its root-mean-square error in a change, were: density 1% low and 5% (45 cases); Young's modulus 18% low and 21% (29 cases); index 1% high and 3% (34 cases); dielectric constant κ 3% low and 37% (76 cases); Tauc gap 13% low and 23% (31 cases, and 1 with no value). Over amorphous materials of all sorts, they were 1% high and 2% for 50 bond lengths, and 1% high and 13% for 53 coordination numbers. No formation energy or thermal conductivity was compared.", "properties": {"density": {"bar": "met", "least_change_taken_as_resolved": "12%"}, "Young's modulus": {"bar": "missed, with an error in a change of 21% (23% among films), against a bar of 11% and 64% for predicting no change", "least_change_taken_as_resolved": "26%"}, "refractive index": {"bar": "missed, with an error in a change of 4.1% among films, against a bar of 3.5% and 19% for predicting no change", "least_change_taken_as_resolved": "7%"}, "dielectric constant κ": {"bar": "missed, with an error in a change of 37% (45% among films), against a bar of 15% and 90% for predicting no change", "least_change_taken_as_resolved": "45%"}, "Tauc gap": {"bar": "missed, with an error in a change of 23%, against a bar of 9% and 39% for predicting no change", "least_change_taken_as_resolved": "26%"}, "mean bond length": {"bar": "missed, with an error in a change of 2.7% among films, against a bar of 2% and 22% for predicting no change", "least_change_taken_as_resolved": "4%"}, "mean coordination number": {"bar": "missed, with an error in a change of 13% (15% among films), against a bar of 10% and 69% for predicting no change", "least_change_taken_as_resolved": "17%"}}}, "density_g_per_cm3": {"mean": 2.542, "standard_error": 0.032, "cells": 6}, "youngs_modulus_gpa": {"mean": 67.832, "standard_error": 2.882, "cells": 6}, "refractive_index": {"mean": 1.505, "standard_error": 0.009, "cells": 4}, "static_dielectric_constant": {"mean": 4.273, "standard_error": 0.107, "cells": 4}, "tauc_gap_ev": {"mean": 5.807, "standard_error": 0.144, "cells": 4}, "mean_coordination": {"mean": 4.02, "standard_error": 0.012, "cells": 6}, "mean_bond_length_angstrom": {"mean": 1.65, "standard_error": 0.001, "cells": 6}, "formation_energy_ev_per_atom": {"mean": -2.746, "standard_error": 0.004, "cells": 6}, "reuss_lower_bound_on_youngs_modulus_gpa": 62.627, "neighbours": {"Al": {"O": {"number": 4.1, "median_distance_angstrom": 1.742}}, "Ge": {"O": {"number": 4.081, "median_distance_angstrom": 1.746}}, "O": {"Al": {"number": 0.102, "median_distance_angstrom": 1.742}, "Ge": {"number": 0.375, "median_distance_angstrom": 1.746}, "Si": {"number": 1.558, "median_distance_angstrom": 1.62}}, "Si": {"O": {"number": 4.0, "median_distance_angstrom": 1.62}}}, "spectrum": {"note": "Near and below the gap it includes the defect states that so fast a quench leaves.", "photon_energy_ev": [4.8, 5.3, 5.8, 6.3, 6.8, 7.3, 7.8, 8.3, 8.8], "epsilon_2": [0.0, 0.002, 0.006, 0.024, 0.1, 0.22, 0.358, 0.439, 0.516]}, "notes_on_the_results": {"remarks": ["HSE06's highest filled and lowest empty levels at Γ, which may be a defect's, lie 5.33, 5.52, 6.25, 4.82 eV apart in the cells. It puts the six levels on each side of the gap 1.29 eV further apart, on average, than r²SCAN does.", "Tauc's line is fitted to the cells' mean r²SCAN spectrum of independent electrons, raised by that much, where α is 30,000 to 100,000 cm⁻¹. α first reaches 10,000 cm⁻¹ at 6.55 eV and 100,000 cm⁻¹ at 7.95 eV.", "The cells' own indices are 1.499, 1.493, 1.530, 1.497, and those cells' mean density is 2.551 g/cm³."]}, "run_times": ["melt and quench on the learned potential PET-MAD-S 1.6 (with VASP's single points, to correct its pressure), 6 runs (101 to 102 atoms): 7,217 to 15,304 s each on 4 vCPUs (AMD EPYC).", "r²SCAN+rVV10 relaxation in VASP, 6 runs (101 to 102 atoms): 653 to 1,237 s each on 16 vCPUs (AMD EPYC, Intel Xeon).", "r²SCAN response to a field in VASP, 4 runs (101 atoms): 1,212 to 2,055 s each on 16 vCPUs (AMD EPYC, Intel Xeon).", "r²SCAN+rVV10 force constants in VASP, 4 runs (101 atoms): 1,040 to 1,743 s each on 16 vCPUs (AMD EPYC, Intel Xeon).", "r²SCAN+rVV10 elastic constants in VASP, 6 runs (101 to 102 atoms): 1,796 to 2,832 s each on 16 vCPUs (AMD EPYC).", "HSE06 levels in VASP, 4 runs (101 atoms): 211 to 394 s each on 16 vCPUs (AMD EPYC, Intel Xeon).", "r²SCAN optical spectrum in VASP, 4 runs (101 atoms): 497 to 812 s each on 16 vCPUs (AMD EPYC).", "r²SCAN response to a field in VASP (again, by damped steps, as the Born charges had missed their sum rule) (101 atoms): 4,266 s on 16 vCPUs (AMD EPYC)."]}